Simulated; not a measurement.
{"formula": "TaNbIr2", "space_group": "P4/mmm", "property": "orbital make-up of the electronic states", "method": {"name": "r²SCAN, with Löwdin's projections of the states", "program": "our DFT code", "known_error": "In our tests on 61 crystals, our DFT code and VASP agreed within 0.05 eV on a centre and 1 point on a share nine times in ten, but another choice of orbitals often changes a share by 10 to 60% of itself, and typically moves a centre by 0.1 eV, or by 0.3 for an early metal's d and 0.7 for a metal's p."}, "notes": ["Our DFT code projects the states on free atoms' orbitals, made orthogonal by Löwdin's method, and our own script averages over energy, so counts and shares are approximate.", "A shell's centre is the mean energy of the middle 80% of its filled states, over all its element's atoms, and its marks are the means around their 10% and 90% points. Its count includes its share of the bonds, so a formally empty shell has one too.", "Energies are from the Fermi level, and states are counted down to −12 eV, or −17 for Ta 5d and Nb 4d. A shell may have gaps between its marks, so its centre is a mean and needn't be a level. Weight in a distant band can pull a mark far out, and the centre too.", "Densities of states are of both spins, and are converged to about 5%, except beside narrow peaks and in dips. Those at the Fermi level are averaged over about 0.1 eV, so beside a steep edge they take in its tail.", "The rest of the states lies in shells that aren't named, such as most elements' outer s, or in no orbital, as between the atoms. Most metals' empty p shells aren't projected on, so their neighbours' counts and shares take in part of that weight.", "These states are calculated without spin–orbit coupling, which would split Ir 5d and Ta 5d."], "values": {"filled_shells": {"Ta 5d": {"electrons_per_atom": 3.9, "centre_eV": -2.85, "lower_mark_eV": -5.6, "upper_mark_eV": -0.4}, "Nb 4d": {"electrons_per_atom": 4.2, "centre_eV": -2.81, "lower_mark_eV": -5.6, "upper_mark_eV": -0.4}, "Ir 5d": {"electrons_per_atom": 7.9, "centre_eV": -3.31, "lower_mark_eV": -5.4, "upper_mark_eV": -1.1}}, "states_at_the_fermi_level_per_eV_per_atom": 0.71, "mean_states_per_eV_per_atom_in_ranges_from_the_fermi_level": {"−1.5 to 0 eV": 0.92, "−0.3 to 0 eV": 0.79, "0 to 0.3 eV": 0.71, "0 to 1.5 eV": 0.51}, "shares_at_the_fermi_level_percent": {"Nb 4d": 33, "Ta 5d": 28, "Ir 5d": 27, "the rest": 12}, "states_at_the_fermi_level_per_eV_per_atom_of_its_element": {"Ta 5d": 0.79, "Nb 4d": 0.93, "Ir 5d": 0.38}}, "structure": {"cell": {"a": 4.054, "c": 3.855}, "sites": [["Ta", "1a", 0, 0, 0], ["Nb", "1c", 0.5, 0.5, 0], ["Ir", "2e", 0, 0.5, 0.5]], "relaxed_in": "r²SCAN", "starting_structure": "a calculated one from the Alexandria database"}, "ground_state": {"method": "r²SCAN", "program": "our DFT code", "energy_above_hull_meV_per_atom": 16, "magnetic_order": "none"}, "notes_on_the_results": {"notes": ["Within 1.5 eV of the Fermi level the density of states, per eV and atom and averaged over about 0.1 eV, is highest (1.11) at −0.60 eV. Within 1.5 eV of the Fermi level it is lowest (0.31) at +1.15 eV."]}, "run_times": {"this_property": ["Our DFT code, r²SCAN single point with density of states (4 atoms, 9×9×9 k-mesh, 4,352-point k-mesh for the density of states): 20 s on 4 vCPUs (AMD EPYC)."]}}